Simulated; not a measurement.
{"formula": "CsAgYBr6", "space_group": "C2", "property": "electric field gradients and quadrupole couplings", "method": {"name": "r²SCAN+rVV10", "program": "dft", "known_error": "In our tests on 74 crystals, none a known magnet or with a U, 83 quadrupole couplings lay typically 10% from the measured ones, but small ones can be far off, and in four salts with nearly degenerate d orbitals Fe's Mössbauer splittings were mostly 1.6 to 3 times too large."}, "notes": ["The gradients are for atoms at rest. Vzz is the tensor's principal value of largest size. A coupling is the size of eQVzz/h, for the isotope's tabulated quadrupole moment Q (Stone, IAEA, INDC(NDS)-0833, 2021). A site's number counts its element's sites in the structure's order.", "The gradients are those of the magnetic state, whose order, uneven filling of the orbitals or slight distortion can give a site a gradient or an asymmetry that the structure's symmetry forbids. Where it makes a site's atoms differ, the largest is given. An NQR line leaves out the hyperfine field of that order, which would split it.", "The remaining notes are on the crystal's structure and ground state.", "Without a U, the gap in r²SCAN+rVV10 of a compound with moments on an open d shell can be several times too narrow.", "r²SCAN+rVV10 can choose the wrong magnetic order, or give one to a crystal that really has none."], "values": {"sites": {"Cs": {"Vzz_1e21_V_per_m2": -4.17, "asymmetry": 0.05, "isotope": "133Cs", "quadrupole_coupling_size_MHz": 0.346, "highest_NQR_line_MHz": 0.074}, "Ag": {"Vzz_1e21_V_per_m2": -5.52, "asymmetry": 0.01}, "Y": {"Vzz_1e21_V_per_m2": -4.14, "asymmetry": 0.12}, "Br1": {"Vzz_1e21_V_per_m2": 25.6, "asymmetry": 0.56, "Vzz_axis": "towards a neighbouring Ag", "isotope": "79Br", "quadrupole_coupling_size_MHz": 191, "highest_NQR_line_MHz": 100}, "Br2": {"Vzz_1e21_V_per_m2": 5.49, "asymmetry": 0.48, "Vzz_axis": "at 12° to its shortest bond (to Y)", "isotope": "79Br", "quadrupole_coupling_size_MHz": 41.0, "highest_NQR_line_MHz": 21.3}, "Br3": {"Vzz_1e21_V_per_m2": 23.8, "asymmetry": 0.79, "Vzz_axis": "towards a neighbouring Ag", "isotope": "79Br", "quadrupole_coupling_size_MHz": 178, "highest_NQR_line_MHz": 97.5}}}, "structure": {"cell": {"a": 7.471, "b": 11.64, "c": 8.037, "beta": 95.36}, "sites": [["Cs", "2a", 0, 0, 0], ["Ag", "2b", 0, 0.3031, 0.5], ["Y", "2b", 0, 0.6541, 0.5], ["Br", "4c", 0.1256, 0.4645, 0.7021], ["Br", "4c", 0.1856, 0.787, 0.7354], ["Br", "4c", 0.1893, 0.1484, 0.6747]], "relaxed_in": "r²SCAN+rVV10", "starting_structure": "a calculated one from the Alexandria database"}, "ground_state": {"method": "r²SCAN+rVV10", "program": "dft", "energy_above_hull_meV_per_atom": 81, "magnetic_order": "antiferromagnetic"}, "notes_on_the_results": {"notes": ["By Löwdin's projections, Br1's p orbital along the axis of Vzz holds 1.66 electrons, and the two across it 1.86 each on average; Br2's p orbital along the axis of Vzz holds 1.77 electrons, and the two across it 1.85 each on average; Br3's p orbital along the axis of Vzz holds 1.69 electrons, and the two across it 1.86 each on average. These counts move charge from anions to cations, so they compare only between sites with like neighbours, and to about 0.03 electron. In our tests an imbalance of under 0.2 electron followed the gradient poorly."]}, "run_times": {"this_property": ["r²SCAN+rVV10 single point with electric field gradients (18 atoms, 72 k-points, spin-polarised): 1.7 min on 16 vCPUs (Intel Xeon).", "r²SCAN+rVV10 single point (18 atoms, 72 k-points, spin-polarised): 86 s on 16 vCPUs (Intel Xeon).", "Together these used 50 vCPU-minutes."]}}